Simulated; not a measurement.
{"material": "amorphous SiO₂/largely crystalline HfO₂ with an oxide layer of 75% Dy and 25% Sr", "family": "dipole layers between amorphous silica and largely crystalline hafnia", "design": {"dopant": "Dy", "codopant": "Sr", "share": 25}, "added_cations_1e14_per_cm2": {"Dy": 5.44, "Sr": 1.81}, "method": "Learned potentials made this structure. NEP89 quenched the two films, and PET-MAD relaxed them, and then, with every mass set to 25 u, melted the middle of the stack at 5000 K, held it at 3200 K for 4.5 ps, cooled it to 1400 K in 9 ps and then to 100 K, and relaxed it. r²SCAN in our DFT code at 500 eV (PAW, Γ point, dipole correction) then relaxed it for up to 12 steps, towards 0.12 eV/Å. Atoms tagged 0 stayed where the potentials put them, and those tagged 2 moved as one body. The undoped stacks' and crystalline oxides' values were calculated beforehand in our DFT code, with the same PAW files. A threshold shift is the vacuum step of a blank, which is the same stack with a layer of HfO₂, less this stack's. The learned potential is poor for open 4f shells, so it melted Y in place of Dy, and only the DFT relaxation tells the two apart. There Dy is trivalent, with its 4f electrons held in the core, so their levels are left out of the gap.", "check_against_measurements": "This method missed its check: for six elements, differences between mean shifts were 0.32 V off, where 0.25 was allowed and predicting no change gives 0.44. That supports a large change's direction, and not its size. The other quantities are unchecked. Measured with Dy alone, in other stacks: about −0.25 V from a 1 nm cap, of which an unknown share reached the interface (Van Elshocht et al., Journal of Vacuum Science and Technology B 27, 209, 2009). Measured with Sr alone, in other stacks: the most negative of five caps of unknown dose (Kirsch et al., Applied Physics Letters, 2008), whose shifts were 0.25 to 0.6 V in size (Sivasubramani et al., VLSI Symposium 2007).", "limits": "There is no silicon channel, gate metal or fixed charge, and the layer was put at the interface by hand. The potentials have no explicit long-range electrostatics. PET-MAD's energies favour large dipoles more than r²SCAN's do, so it probably exaggerates differences between layers. The slab's free faces can set its gap. The melt's height is fixed by an assumed volume for each oxide, which the added thickness mostly repeats.", "note": "This is one small glass. Its step scatters from glass to glass by 0.6 to 1.2 V, depending on the layer, so only the mean of many is a prediction. A state's shares are as our DFT code divides it among the atoms, and another division would give other shares.", "caution": "Some of these results are doubtful; see the notes after them.", "zero_of_the_shifts": "The blank only adds HfO₂ to HfO₂, which should shift nothing, yet its vacuum step lies 0.26 ± 0.05 V from that of the stack with no layer, for an unknown cause. So the zero of these shifts is unsure by about that much, and those from the blank were mostly more negative than the measured ones.", "threshold_shift_of_all_cells_V": {"mean": -0.654, "standard_error": 0.077, "cells": 128, "mean_from_the_stack_with_no_layer": -0.39}, "r2SCAN": {"vacuum_step_hafnia_less_silica_eV": -0.909, "slab_gap_eV": 4.288, "highest_filled_state_shares": {"O": 0.95, "Si": 0.0, "Hf": 0.03, "Dy": 0.01, "Sr": 0.01}, "lowest_empty_state_shares": {"O": 0.43, "Si": 0.0, "Hf": 0.56, "Dy": 0.0, "Sr": 0.0}, "threshold_shift_V": -0.731, "largest_force_left_eV_per_angstrom": 0.086, "dopants": {"Dy": {"effective_coordination_number": 5.25, "oxygen_bond_angstrom": 2.276, "share_of_its_oxygens_on_Si": 0.6, "share_of_its_oxygens_on_Hf": 0.52}, "Sr": {"effective_coordination_number": 6.78, "oxygen_bond_angstrom": 2.593, "share_of_its_oxygens_on_Si": 0.36, "share_of_its_oxygens_on_Hf": 0.79}}, "Si_O_Si_bridges": 40, "oxygens_on_one_Si": 16, "O_O_bonds": 0}, "HSE06_on_that_structure": {"vacuum_step_hafnia_less_silica_eV": -1.012, "slab_gap_eV": 5.298}, "structure_from_the_learned_potentials": {"cell_angstrom": [10.5, 10.5, 29.0], "elements": "O O Si O Si O Si O O O O Si O Si O O Si O O O O O O Si O O O O Si O O O Si Si Si O O Si O O Si O Si O O Si Si O O Si O Si Si O Si Si O O O O O O O O O O O Si O O Si Si O O Hf Hf O O O Hf Hf O O O O Hf Hf O Hf O Hf Hf O O O O O O O Hf Hf O O O O O O O O O Hf Hf O O O Hf Hf O O Hf O Hf O O O O Hf O Hf Hf O Hf Hf O O O O O Hf O Hf O O O O Dy Sr O Dy O O O Dy Dy O O O O Sr O O Dy Dy", "tags": "0000110011101101010100000011000010000101101100111010111101000110010010101112212211121221222121112122111121111221121212222122211122211222121212211111111111111111111", "positions_angstrom": [[2.664, 7.051, 7.585], [5.564, 3.476, 8.056], [6.219, 0.589, 7.086], [2.446, 10.055, 8.996], [5.57, 2.539, 11.593], [6.499, 6.491, 10.047], [6.163, 3.412, 6.555], [1.375, 8.033, 5.552], [3.271, 5.229, 14.706], [5.126, 0.981, 12.27], [10.274, 7.038, 12.668], [8.824, 4.387, 7.374], [3.051, 6.984, 12.241], [5.208, 9.916, 11.583], [7.292, 1.156, 8.198], [9.674, 4.701, 11.388], [5.41, 6.345, 6.062], [3.934, 7.184, 9.915], [6.736, 7.254, 5.753], [3.681, 9.392, 11.322], [0.376, 8.959, 7.803], [8.032, 5.595, 8.053], [9.531, 3.603, 8.614], [0.558, 3.048, 8.636], [3.46, 4.846, 8.634], [6.916, 9.828, 6.351], [5.505, 4.145, 15.96], [5.966, 10.254, 10.178], [0.179, 8.973, 6.205], [4.008, 6.889, 5.368], [3.392, 2.081, 8.656], [5.607, 4.732, 5.738], [0.268, 3.526, 11.494], [7.649, 8.38, 6.544], [3.836, 6.4, 8.512], [9.908, 4.815, 6.233], [5.872, 1.86, 6.089], [2.581, 1.627, 16.479], [5.21, 6.528, 7.661], [8.999, 6.95, 10.267], [9.847, 0.465, 11.301], [7.77, 8.082, 8.154], [2.942, 7.973, 10.972], [7.768, 6.02, 12.553], [9.162, 8.438, 5.906], [3.307, 0.58, 8.034], [7.789, 6.779, 9.156], [0.272, 10.445, 10.107], [10.155, 10.15, 12.645], [0.934, 4.253, 6.127], [10.087, 2.037, 11.767], [4.21, 3.451, 8.92], [7.142, 0.842, 9.823], [5.966, 3.38, 12.894], [1.043, 9.341, 9.24], [4.691, 5.454, 15.385], [0.987, 2.714, 5.506], [4.531, 3.336, 10.573], [1.383, 4.032, 7.657], [1.86, 5.415, 5.494], [4.829, 0.07, 7.782], [1.109, 3.222, 10.13], [8.405, 0.274, 10.632], [2.594, 0.757, 6.579], [7.766, 3.491, 6.574], [6.798, 2.227, 10.584], [0.278, 0.039, 5.698], [2.464, 6.873, 5.965], [1.484, 8.135, 10.268], [0.528, 1.597, 7.887], [9.183, 6.243, 11.742], [1.073, 1.298, 6.358], [10.109, 10.481, 15.429], [5.768, 6.155, 14.31], [7.887, 4.848, 19.587], [2.183, 8.748, 23.211], [0.713, 8.751, 21.818], [4.462, 7.182, 19.91], [8.684, 8.759, 21.611], [2.185, 1.746, 23.211], [8.689, 8.496, 19.521], [7.543, 10.182, 19.157], [7.386, 6.948, 19.555], [1.038, 10.5, 23.632], [1.268, 2.583, 16.58], [2.184, 5.244, 23.209], [10.101, 3.498, 22.096], [3.184, 1.645, 14.999], [7.438, 5.25, 23.195], [3.482, 6.997, 23.581], [4.847, 6.999, 22.106], [3.076, 1.951, 19.628], [3.481, 10.498, 23.586], [4.61, 0.206, 20.043], [7.161, 2.893, 19.232], [4.755, 8.801, 17.874], [8.684, 1.749, 21.613], [7.26, 7.2, 16.85], [0.716, 5.247, 21.812], [4.845, 10.498, 22.108], [0.117, 3.635, 17.99], [2.105, 0.067, 16.777], [10.091, 7.076, 20.067], [8.711, 4.852, 17.825], [3.43, 8.752, 21.625], [9.624, 3.531, 19.901], [4.613, 3.201, 19.811], [4.712, 9.456, 15.07], [1.694, 3.359, 19.223], [5.96, 8.75, 21.812], [4.848, 3.498, 22.105], [5.604, 3.146, 17.902], [2.046, 8.338, 18.314], [5.962, 1.747, 21.819], [9.774, 8.494, 17.78], [10.103, 6.999, 22.094], [0.744, 9.872, 18.18], [8.735, 7.002, 23.564], [6.291, 10.497, 23.63], [7.437, 8.75, 23.197], [8.688, 5.251, 21.61], [5.757, 7.019, 18.22], [1.037, 3.499, 23.632], [8.733, 0.002, 23.574], [3.434, 1.746, 21.625], [10.015, 10.355, 19.882], [10.291, 8.862, 14.197], [8.707, 2.55, 14.757], [7.439, 1.748, 23.201], [10.099, 0.002, 22.098], [3.482, 3.494, 23.581], [8.412, 1.085, 15.951], [8.453, 1.356, 19.499], [5.962, 5.25, 21.811], [6.292, 3.502, 23.626], [1.04, 6.996, 23.627], [6.046, 5.027, 18.509], [8.732, 3.5, 23.566], [9.296, 6.497, 16.662], [3.434, 5.245, 21.625], [3.641, 9.088, 19.503], [0.716, 1.75, 21.816], [6.293, 7.001, 23.625], [9.457, 1.659, 17.77], [2.108, 0.14, 19.471], [7.527, 4.428, 14.28], [1.91, 5.979, 19.536], [1.428, 7.933, 14.859], [1.618, 5.968, 13.586], [0.576, 5.508, 17.477], [3.742, 2.035, 17.595], [9.3, 5.322, 15.143], [3.2, 8.498, 16.209], [6.664, 8.315, 14.901], [8.86, 7.931, 15.039], [5.932, 8.735, 12.449], [1.201, 3.899, 12.744], [4.45, 6.548, 16.603], [0.64, 1.961, 14.166], [7.252, 10.416, 14.832], [6.535, 1.778, 16.669], [5.299, 1.0, 14.763], [5.641, 6.55, 11.942]]}, "structure_after_r2SCAN": {"cell_angstrom": [10.5, 10.5, 29.0], "elements": "O O Si O Si O Si O O O O Si O Si O O Si O O O O O O Si O O O O Si O O O Si Si Si O O Si O O Si O Si O O Si Si O O Si O Si Si O Si Si O O O O O O O O O O O Si O O Si Si O O Hf Hf O O O Hf Hf O O O O Hf Hf O Hf O Hf Hf O O O O O O O Hf Hf O O O O O O O O O Hf Hf O O O Hf Hf O O Hf O Hf O O O O Hf O Hf Hf O Hf Hf O O O O O Hf O Hf O O O O Dy Sr O Dy O O O Dy Dy O O O O Sr O O Dy Dy", "tags": "0000110011101101010100000011000010000101101100111010111101000110010010101112212211121221222121112122111121111221121212222122211122211222121212211111111111111111111", "positions_angstrom": [[2.664, 7.051, 7.585], [5.564, 3.476, 8.056], [6.219, 0.589, 7.086], [2.446, 10.055, 8.996], [5.488, 2.447, 11.558], [6.386, 6.436, 9.933], [6.163, 3.412, 6.555], [1.375, 8.033, 5.552], [3.004, 5.2, 14.545], [4.927, 0.914, 12.116], [10.03, 7.145, 12.584], [8.824, 4.387, 7.374], [2.723, 6.917, 12.255], [5.058, 9.846, 11.492], [7.292, 1.156, 8.198], [9.658, 4.795, 11.257], [5.41, 6.345, 6.062], [3.829, 7.113, 9.967], [6.736, 7.254, 5.753], [3.533, 9.304, 11.31], [0.376, 8.959, 7.803], [8.032, 5.595, 8.053], [9.531, 3.603, 8.614], [0.558, 3.048, 8.636], [3.46, 4.846, 8.634], [6.916, 9.828, 6.351], [5.281, 4.251, 15.731], [5.864, 10.184, 10.11], [0.179, 8.973, 6.205], [4.008, 6.889, 5.368], [3.392, 2.081, 8.656], [5.607, 4.732, 5.738], [0.145, 3.54, 11.414], [7.649, 8.38, 6.544], [3.836, 6.4, 8.512], [9.908, 4.815, 6.233], [5.872, 1.86, 6.089], [2.35, 1.755, 16.116], [5.21, 6.528, 7.661], [8.859, 7.019, 10.245], [9.741, 0.492, 11.2], [7.77, 8.082, 8.154], [2.762, 7.889, 10.994], [7.595, 5.886, 12.405], [9.162, 8.438, 5.906], [3.307, 0.58, 8.034], [7.707, 6.774, 9.12], [0.252, 10.494, 10.074], [10.073, 10.297, 12.612], [0.934, 4.253, 6.127], [9.849, 2.094, 11.557], [4.21, 3.451, 8.92], [7.068, 0.756, 9.797], [5.848, 3.139, 12.952], [1.021, 9.373, 9.226], [4.44, 5.519, 15.125], [0.987, 2.714, 5.506], [4.53, 3.359, 10.567], [1.383, 4.032, 7.657], [1.86, 5.415, 5.494], [4.829, 0.07, 7.782], [1.104, 3.226, 10.129], [8.321, 0.122, 10.563], [2.594, 0.757, 6.579], [7.766, 3.491, 6.574], [6.74, 2.125, 10.59], [0.278, 0.039, 5.698], [2.464, 6.873, 5.965], [1.363, 8.124, 10.214], [0.528, 1.597, 7.887], [9.013, 6.253, 11.671], [1.073, 1.298, 6.358], [9.839, 10.401, 15.496], [5.533, 6.16, 14.048], [7.542, 5.02, 19.213], [1.723, 8.855, 22.823], [0.252, 8.858, 21.429], [3.968, 7.296, 19.522], [8.223, 8.866, 21.222], [1.725, 1.853, 22.822], [8.312, 8.63, 19.122], [7.179, 10.324, 18.618], [6.954, 7.113, 19.278], [0.577, 10.606, 23.243], [1.0, 2.66, 16.28], [1.724, 5.351, 22.82], [9.641, 3.604, 21.707], [2.961, 1.87, 14.648], [6.978, 5.356, 22.807], [3.022, 7.103, 23.192], [4.387, 7.105, 21.717], [2.675, 2.057, 19.244], [3.021, 10.604, 23.198], [4.125, 0.324, 19.655], [6.827, 3.043, 18.93], [4.372, 8.945, 17.553], [8.224, 1.855, 21.225], [6.953, 7.316, 16.62], [0.256, 5.353, 21.424], [4.385, 10.605, 21.719], [-0.209, 3.726, 17.647], [1.875, 0.18, 16.264], [9.619, 7.114, 19.667], [8.34, 4.942, 17.409], [2.969, 8.859, 21.237], [9.262, 3.671, 19.524], [4.226, 3.324, 19.47], [4.422, 9.631, 14.724], [1.342, 3.514, 18.88], [5.499, 8.856, 21.423], [4.388, 3.604, 21.716], [5.278, 3.274, 17.646], [1.629, 8.519, 17.834], [5.501, 1.853, 21.43], [9.422, 8.525, 17.416], [9.642, 7.105, 21.705], [0.284, 10.055, 17.559], [8.274, 7.108, 23.175], [5.831, 10.603, 23.241], [6.976, 8.856, 22.808], [8.227, 5.357, 21.222], [5.375, 7.161, 17.94], [0.577, 3.605, 23.243], [8.272, 0.108, 23.185], [2.973, 1.852, 21.236], [9.587, 10.424, 19.489], [9.995, 8.825, 14.015], [8.536, 2.578, 14.56], [6.979, 1.854, 22.812], [9.639, 0.108, 21.71], [3.021, 3.6, 23.192], [8.091, 1.137, 15.733], [8.084, 1.459, 19.13], [5.501, 5.356, 21.422], [5.832, 3.608, 23.238], [0.58, 7.102, 23.238], [5.676, 5.171, 18.218], [8.272, 3.607, 23.178], [9.029, 6.6, 16.374], [2.973, 5.351, 21.236], [3.141, 9.22, 19.094], [0.255, 1.856, 21.428], [5.833, 7.107, 23.236], [9.186, 1.771, 17.468], [1.639, 0.35, 18.89], [7.349, 4.452, 14.205], [1.528, 6.107, 19.19], [1.037, 7.898, 14.785], [1.217, 5.87, 13.639], [0.256, 5.607, 17.166], [3.468, 2.141, 17.258], [9.241, 5.407, 14.821], [2.908, 8.641, 15.855], [6.299, 8.411, 14.71], [8.485, 7.959, 14.744], [5.816, 8.66, 12.318], [0.979, 3.818, 12.743], [4.21, 6.725, 16.228], [0.4, 1.835, 13.975], [7.002, 10.488, 14.564], [6.289, 1.904, 16.396], [5.06, 1.201, 14.51], [5.477, 6.509, 11.801]]}, "notes_on_the_results": {"known_limit": "Where our DFT code holds a lanthanide's 4f shell in the core, it uses pslibrary's PAW files with an added f projector. That projector was set by agreement with VASP, so a repeat in VASP isn't wholly independent. "}, "run_times": ["melt and quench of 2 cells with the learned potential PET-MAD, 64 runs (163 atoms): 3,008 to 5,317 s each on 4 vCPUs (AMD EPYC, Intel Xeon).", "r²SCAN relaxation in our DFT code, 128 runs (163 atoms): 132 to 800 s each on 16 vCPUs (AMD EPYC, Intel Xeon).", "HSE06 single point in our DFT code, 4 runs (163 atoms): 485 to 1,202 s each on 16 vCPUs (AMD EPYC, Intel Xeon)."]}